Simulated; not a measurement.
{"step": "CH3CH(C)OH* → CH3CHC* + OH*", "face": "Co(0001)", "about": "Part of a network of reactions for the thermal atomic layer deposition of Co on itself. The slab was cut from the crystal at rev-vdW-DF2's lattice (a = 2.478, c = 4.003 Å), and is 6.0 Å thick, with its lowest 50% of atoms held. It's a magnet in rev-vdW-DF2, with up to 1.7 μB on an atom, and the learned potentials that proposed its structures take no spin. In rev-vdW-DF2's tests of this slab with Cl, CO and an adatom, a finer k-mesh than the energies' moved an energy of adsorption by up to 0.02 eV (1.2%), a wider cell (where the site was the same) by 0.01 eV (0.7%), and more held layers by 0.02 eV (0.9%), where the percentages are of those energies' mean size. r²SCAN+rVV10 makes the clean slab a stronger magnet than rev-vdW-DF2 does (1.80 μB an atom against 1.67), and can stand apart on it: counted from CH₄ and H₂, it puts a C atom 0.67 eV higher, against at most 0.13 on the pure metals without spin.", "method": "Plane-wave PAW DFT in our DFT code. rev-vdW-DF2 made the structures and vibrations, from starts that learned potentials proposed, and r²SCAN+rVV10, optB88-vdW and RPBE are single points on those structures. optB88-vdW is close kin to rev-vdW-DF2, so their agreement shows little, and RPBE has no dispersion, so it binds large fragments too weakly. A star marks what is adsorbed. Each fragment is alone in its cell on a clean face, where a film that grows is crowded and rough. Energies are electronic, with no zero-point energy unless they say so. The slab is Co64, with its lowest 32 atoms held, in a cell of 0.85 nm² by 22.5 Å, with a dipole correction. Its k-mesh is 2×2 shifted for structures and 3×3 shifted for energies, which are extrapolated from a Gaussian smearing of 0.2 eV. Each energy had a search for lower electronic states. rev-vdW-DF2's also tested for a magnet, and the other methods have spin only where it found one. Wavenumbers are with the slab held still, so by the reduced mass the stretch of a bond to one of its atoms is too low, by up to about half where that atom is much the lighter. Reactants and products are each at their lowest found, and apart, from runs that aren't among those timed here. Atoms count as bonded within 1.22 times the sum of their covalent radii plus 0.1 Å, and hollows of different stacking aren't told apart.", "search": "The learned potential PET-MAD began 18 scans and 40 guesses with the bonds half made, and refined the lowest, which it also tried at 24 other places. Another learned potential climbed from 32 copies of the lowest tops. DFT tried 3 of the lowest paths, and a lower one may exist. Moves between sites and conformers are taken to be faster than the step. One calculator jumped between all these structures, which is the likely cause of any warning on its trajectory's energy.", "known_errors": ["Against 15 barriers of small molecules on Ru, Rh, Ir and NiAl, derived from measurements (three are those of functionals that match molecular beams, one of them RPBE), the mean absolute error was 0.41 eV (46% of the mean size) in rev-vdW-DF2, 0.50 (55%) in r²SCAN+rVV10, 0.35 (39%) in optB88-vdW and 0.16 (18%) in RPBE. On average rev-vdW-DF2 put the 7 from the gas 0.56 eV (77%) too low, the 5 splittings on the surface 0.29 eV (31%) too low and the 3 recombinations 0.28 eV (22%) too high. In rev-vdW-DF2, 29 differences between them of over 0.2 eV (0.87 on average) were 58% off, and 86% had the right sign. So rev-vdW-DF2 missed our pass mark (0.2 eV and 25%, with differences under 50% off and 85% right in sign). RPBE met it. Trends between faces are barely tested. No measured case had a halogen, a precursor or a large ligand, or was on Mo or a silicide.", "A random 162 steps were searched again on PET-MAD alone, about three times as hard and from another seed. In rev-vdW-DF2 its top was over 0.1 eV lower (about 14% of a typical barrier) in 24, and that much higher in 11. Only 10 of the lower ones were converged saddles that lead to the products, and those were at most 0.5 eV lower.", "As a test of the program alone, VASP made r²SCAN+rVV10 single points on the same structures for 1099 steps of smaller fragments without spin. Its barriers differed from our DFT code's by a mean 0.004 eV (0.6% of their mean size), and by at most 0.03."], "outcome": "The top is a saddle that was converged on DFT's forces, with a negative curvature along its mode. DFT relaxations from its two sides gave the structures before and after it. Those could stop at 0.05 eV/Å, so either may be a shelf and no true minimum.", "top_above_the_reactants_eV": {"rev-vdW-DF2": 0.66, "r²SCAN+rVV10": 0.56, "optB88-vdW": 0.61, "RPBE": 0.83, "range": "0.27 eV, 41% of their mean size (0.10 eV without RPBE)"}, "reaction_energy_eV": {"rev-vdW-DF2": -0.74, "r²SCAN+rVV10": -1.12, "optB88-vdW": -0.74, "RPBE": -0.44, "range": "0.68 eV, 89% of their mean size (0.38 eV without RPBE)", "signs": "agree"}, "rates": {"about": "By transition-state theory, at kT/h over the highest in free energy of the top and the two sides, with no tunnelling, diffusion or count of equivalent paths. Where two fragments meet, a constant is per site, and is to be multiplied by both coverages. The adsorbate's atoms vibrate harmonically on a rigid slab, with imaginary modes and those under 50 cm⁻¹ raised to that, which understates the entropy of what is loosely bound.", "°C": [200, 300, 400], "forward": {"rev-vdW-DF2_zero_point_change_to_the_top_eV": -0.1, "rev-vdW-DF2_prefactor_over_the_top_at_300_°C_per_s": "7.5e+12", "log10_rate_constant_per_s": {"rev-vdW-DF2": [6.8, 8.0, 8.8], "r²SCAN+rVV10": [7.8, 8.8, 9.5], "optB88-vdW": [7.3, 8.4, 9.1], "RPBE": [5.0, 6.4, 7.5], "range": [2.8, 2.4, 2.0], "range_without_RPBE": [1.0, 0.8, 0.7]}}, "backward": {"rev-vdW-DF2_zero_point_change_to_the_top_eV": -0.02, "rev-vdW-DF2_prefactor_over_the_top_at_300_°C_per_s": "2.1e+13", "log10_rate_constant_per_s": {"rev-vdW-DF2": [-1.3, 1.3, 3.1], "r²SCAN+rVV10": [-4.4, -1.3, 0.9], "optB88-vdW": [-0.9, 1.6, 3.4], "RPBE": [0.0, 2.3, 4.0], "range": [4.4, 3.6, 3.1], "range_without_RPBE": [3.5, 2.9, 2.5]}}}, "in_rev-vdW-DF2": {"apart": {"CH3CH(C)OH*": "C to 3 Co", "CH3CHC*": "C to 3 Co; C to 1 Co", "OH*": "O to 3 Co"}, "along_the_path": {"before": {"eV_against_the_top_on_the_structures_mesh": -0.61, "parting_C2–O8_Å": 1.43, "bonded": "C to 3 Co"}, "top": {"eV_against_the_top_on_the_structures_mesh": 0.0, "parting_C2–O8_Å": 2.05, "bonded": "C to 3 Co; O to 1 Co"}, "after": {"eV_against_the_top_on_the_structures_mesh": -1.28, "parting_C2–O8_Å": 4.8, "bonded": "C to 3 Co; C to 1 Co; O to 3 Co"}}, "at_the_top": {"bonds_to_the_slab_Å": {"C1–Co(s)": [1.87, 1.9, 1.92], "O8–Co(s)": [1.94]}, "own_bonds_Å": {"C1–C2": 1.4, "C2–H3": 1.1, "C2–C4": 1.5, "C4–H5": 1.1, "C4–H6": 1.1, "C4–H7": 1.1, "O8–H9": 0.98}, "bader_charge_e": -0.73, "bader_charges_e": {"C1": -0.54, "C2": 0.1, "H3": 0.06, "C4": 0.04, "H5": 0.02, "H6": 0.03, "H7": 0.03, "O8": -0.99, "H9": 0.52}, "work_function_eV": {"clean": 5.21, "with_it": 4.34}, "d_band_centre_of_the_bonded_atoms_when_clean_eV": -1.39, "moment_of_the_cell_μB": {"clean": 106.89, "with_it": 105.45}, "largest_move_of_a_slab_atom_Å": 0.17, "wavenumbers_cm-1": "384i 57 94 133 160 222 257 313 357 389 473 537 785 824 924 993 1058 1173 1317 1338 1414 1423 2925 2994 3002 3038 3580", "structure_Å": "C1 0.00 0.00 1.21; C2 -0.41 0.29 2.53; H3 0.08 1.15 3.01; C4 -0.99 -0.73 3.45; H5 -1.57 -0.26 4.25; H6 -0.17 -1.31 3.90; H7 -1.64 -1.43 2.89; O8 -2.12 1.33 2.07; H9 -2.15 2.19 2.54; Co(s) -1.23 -0.76 -0.02; Co(s) 0.05 1.48 0.00; Co(s) 1.30 -0.72 0.08; Co(s) -2.47 1.45 0.17"}}, "run_times": ["a search for a fragment's poses with the learned potential PET-MAD (73 atoms): 395 s on 16 vCPUs (AMD EPYC).", "a search for a step's saddles with the learned potential PET-MAD (73 atoms): 2,388 s on 16 vCPUs (Intel Xeon).", "rev-vdW-DF2 search for a saddle and its ends in our DFT code, with the learned potential PET-MAD choosing the steps, 2 runs (73 atoms): 1,198 to 2,774 s each on 16 vCPUs (AMD EPYC, Intel Xeon).", "rev-vdW-DF2 relaxation of a slab in our DFT code (64 atoms): 82 s on 16 vCPUs (Intel Xeon).", "rev-vdW-DF2 single point on a slab in our DFT code, with a search for lower electronic states, 3 runs (64 to 73 atoms): 138 to 316 s each on 16 vCPUs (Intel Xeon).", "r²SCAN+rVV10 single point on a slab in our DFT code, with a search for lower electronic states, 2 runs (64 to 73 atoms): 232 to 241 s each on 16 vCPUs (AMD EPYC).", "optB88-vdW single point on a slab in our DFT code, with a search for lower electronic states, 2 runs (64 to 73 atoms): 184 to 277 s each on 16 vCPUs (AMD EPYC, Intel Xeon).", "RPBE single point on a slab in our DFT code, with a search for lower electronic states, 2 runs (64 to 73 atoms): 124 to 440 s each on 16 vCPUs (AMD EPYC, Intel Xeon).", "searches for saddles and their ends with a learned potential, and not DFT (73 atoms): 6 s on one shared H100.", "rev-vdW-DF2 force constants of an adsorbate by finite differences in our DFT code, 2 runs (73 atoms): 346 to 2,079 s each on 16 vCPUs (AMD EPYC, Intel Xeon)."]}